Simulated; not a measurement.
{"formula": "YBiO3", "space_group": "Pnma", "property": "point defect", "of": {"defect": "Bi on Y's site"}, "method": {"name": "r²SCAN supercell at one k-point, searched from several starting structures in PBEsol, relaxed in VASP, given its energies by single points in our DFT code, corrected for its size, and set against HSE06's band edges", "program": "VASP 6.6.1 for the supercells' structures, with our DFT code for their energies, our DFT code for the band edges and the permittivity, and pydefect 0.10.1 for the correction", "known_error": "This sort of defect wasn't checked systematically, but donors' levels deeper than 0.1 eV were 0.4 eV from measured ones on average, and anion vacancies' 0.6 eV; formation energies were 0.5 eV off for Schottky and Frenkel pairs, nearly all in halides, and a like calculation of neutral oxygen vacancies was 0.8 eV off. All those tests but the oxygen vacancies' had VASP's energies for the supercells, and not our DFT code's. The cells weren't relaxed again in our DFT code, which would usually change the energies only slightly. A capture's relaxation and emission peak are more sensitive to that."}, "notes": ["Charges from +2 to 0 were calculated, in a supercell of 80 atoms whose images lie 11.5 Å apart. There, at one mean-value k-point, away from Γ, VASP relaxed eleven defect structures with PBEsol, and then, with r²SCAN, the best at each charge that the defect held. A relaxation stops, often at its first step in the second functional, once it is predicted to gain under 4 meV more in the first or 8 meV in the second, and that gain is counted. One that runs out of steps may have up to 50 meV left. The size correction (after Kumagai and Oba) uses a static permittivity of 22 to 39 by axis.", "Only the nearest neighbours are listed, so longer bonds may be left out. In such a compound of Bi, HSE06's gap may be too wide as well as too narrow, and the levels' depths err with it. The edges' error also passes into the formation energies of charged states, and of those with a shallow or localised carrier.", "The remaining notes are on the crystal's structure and ground state.", "With spin–orbit coupling a gap in r²SCAN is usually too narrow, so it needn't be nearer the real one than the gap without."], "caution": "Some of these results are doubtful; see the notes after them.", "values": {"host_band_gap_eV": 3.94, "stable_charges": [2, 0], "further_charges_may_be_stable": true, "transition_levels": [{"charges": "+2/0", "above_valence_band_eV": 0.69, "below_conduction_band_eV": 3.26}], "formation_energy_with_fermi_level_at_valence_band_top_eV": {"+2": -0.98, "+1": -0.14, "0": 0.39}, "formation_energy_with_fermi_level_in_mid_gap_eV": 0.39, "growth_for_these_energies": {"favours_the_defect": "most", "chemical_potentials_from_elements_at_0_K_eV": {"Bi": -1.66, "Y": -8.03}, "in_equilibrium_with": ["the phases into which the crystal would decompose, in its place", "solid Y₂O₃ from the Materials Project", "solid Y₃Bi₅O₁₂ (structure by analogy)"]}, "capture_of_a_carrier": {"charge_before": 2, "captures": "electron", "zero_phonon_line_eV": 3.1, "relaxation_energy_eV": 1.09, "mean_phonon_energy_meV": 67, "huang_rhys_factor": 16.3, "classical_barrier_to_nonradiative_capture_eV": 0.94, "emission_peak_if_radiative_eV": 2.02, "emission_width_at_300_K_eV": 0.68}}, "structure": {"cell": {"a": 6.233, "b": 8.395, "c": 5.755}, "sites": [["Y", "4a", 0, 0, 0], ["Bi", "4c", 0.0302, 0.25, 0.4875], ["O", "4c", 0.4486, 0.25, 0.6484], ["O", "8d", 0.1798, 0.567, 0.6638]], "relaxed_in": "r²SCAN", "starting_structure": "a calculated one from the Alexandria database"}, "ground_state": {"method": "r²SCAN", "program": "our DFT code", "energy_above_hull_meV_per_atom": 53, "magnetic_order": "none"}, "notes_on_the_results": {"notes": ["Aligned by the mean electrostatic potential, HSE06's valence-band top lies 0.44 eV below r²SCAN's, and its conduction-band bottom 0.16 eV above r²SCAN's, whose gap is 3.34 eV with the supercell's settings. These values leave out spin–orbit coupling, which narrows the ground state's gap by 0.40 eV. Unless it is said below, a deep level stays put while those edges move, so its depth changes by that edge's shift.", "The formation energies and levels are from single points in our DFT code with r²SCAN, at the same k-point, on the structures that VASP relaxed: the perfect cell's and the defect's at charges of +2, +1 and 0. The elements' energies are our DFT code's too, as the chemical potentials are. The structures, the spins, the orbitals that decide which states count and the relaxation that follows a capture are VASP's. So are r²SCAN's own gap and band edges above, and the energy by which the perfect crystal traps a carrier, which therefore compares only roughly with the energies here.", "The level (+2/0) takes more than one electron at once (negative U), and there the charge +1 lies 0.15 eV higher.", "At a charge of +2, it has 6 O at 2.15 Å, where Y had 6 O at 2.28 to 2.31 Å. At a charge of 0, it has 6 O at 2.35 to 2.40 Å, where Y had 6 O at 2.28 to 2.31 Å.", "These energies put the crystal 53 meV per atom above its competing phases of other formulas, so it is taken as level with them, which narrows the chemical potentials' range or fixes them.", "At a charge of +2 the defect can capture an electron from the conduction-band bottom, which frees 3.10 eV. The atoms then move, by 2.2 amu^½ Å in mass-weighted distance, and give 1.09 eV to phonons, so the emission peaks at 2.02 eV. Of that relaxation, 0.27 eV is the correction for the cell's size, mostly for the ions' polarisation beyond it. The motion and its forces are only those within the cell. By the forces that set off that motion, the phonons' mean energy is 67 meV, and so the Huang–Rhys factor is 16. That makes the band 0.63 eV wide at half its height in the cold, and 0.68 eV at 300 K. The two states' parabolas cross 0.94 eV up, which is the classical barrier to capture without light. Any error in HSE06's gap passes into these energies. This capture is at the level (+2/+1), 0.84 eV above the valence-band top and 3.10 eV below the conduction-band bottom. That isn't among the levels above, since the state at a charge of +1 misses being stable by 0.15 eV where it comes nearest. In that state, with one unpaired electron and 86% of the atoms' spin on one Bi and six O, it has 6 O at 2.26 to 2.29 Å, where Y had 6 O at 2.28 to 2.31 Å. Stiff modes rule the phonons' mean energy, so the Huang–Rhys factor is a lower bound. The electron is taken from its band's edge, though by this method it first traps itself in this crystal, by 0.85 eV, which would lower the zero-phonon line by as much. In our tests in GaN, this method's emission peaks were 0.15 to 0.9 eV too low.", "No run was made at a negative charge, since the search stops where PBEsol shows no level of the defect's own for more electrons, so such a state isn't ruled out.", "O₂ is taken as no richer than at 1000 K and 1 bar, and all else is at 0 K. With the Fermi level less than 0.49 eV above the valence-band top its energy is below zero, so it would form until it had pushed the Fermi level back. No growth is in equilibrium with so unstable a crystal. Its own atoms' chemical potentials are on average 0.05 eV higher than those that are used, and one element's may be many times that, which would shift the formation energies, but not the levels.", "Another form of this crystal is 2 meV per atom lower, so this one may be unstable to a distortion that this supercell can't hold.", "The remaining notes are on the crystal's structure and ground state.", "Without spin–orbit coupling, a wide gap in r²SCAN of an oxide of Bi is typically within about 10% of the measured edge of absorption."]}, "run_times": {"this_property": ["Our DFT code, r²SCAN single point, 5 runs: from 16 s (20 atoms, 36 k-points) to 42 s (80 atoms, 1 k-point, spin-polarised, charged cell) on 4 vCPUs (Intel Xeon), summing to 2.2 min.", "Our DFT code, HSE06 single point with band energies (20 atoms, 24 k-points, bands at 3 k-points): 76 s on 16 vCPUs (AMD EPYC).", "Our DFT code, r²SCAN single point with band energies (20 atoms, 64 k-points, bands at 4 k-points): 13 s on 4 vCPUs (AMD EPYC).", "Our DFT code, r²SCAN DFPT Γ-point phonons, permittivity and Born charges with their ground state (20 atoms, 36 k-points, further k-points of its own for the field's response): 62 s on 16 vCPUs (AMD EPYC).", "pydefect, finite-size charge corrections, 10 runs: 2 to 3 s each on 4 vCPUs (AMD EPYC), summing to 27 s.", "Its runs, timed or not, include those on the perfect crystal, and any on an element, but not those behind its hull of competing phases."]}}